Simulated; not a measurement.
{"step": "SiCl2* → SiCl* + Cl*", "covered_by": "Si*, 24 in the cell, or 17.6 a nm²", "face": "C54-TiSi₂(111)", "about": "Part of a network of reactions for the thermal atomic layer deposition of TiSi2 on itself. The slab was cut from the crystal at rev-vdW-DF2's lattice (a = 4.805, b = 8.267, c = 8.541 Å), and is 6.9 Å thick, with its lowest 42% of atoms held and Si outermost. In rev-vdW-DF2 it had the lowest surface energy of 26 endings of 9 low-index faces that aren't polar, each in its smallest cell, at chemical potentials midway between those of the film's equilibria with its two neighbouring solids. In rev-vdW-DF2's tests of this slab with Cl, CO and an adatom, a finer k-mesh than the energies' moved an energy of adsorption by up to 0.01 eV (1.1%), a wider cell (where the site was the same) by 0.006 eV (0.5%), and more held layers by 0.04 eV (3.5%), where the percentages are of those energies' mean size. The film is taken to be this form of the crystal, though it may grow in another, or be amorphous.", "method": "Plane-wave PAW DFT in our DFT code. rev-vdW-DF2 made the structures and vibrations, from starts that learned potentials proposed, and r²SCAN+rVV10, optB88-vdW and RPBE are single points on those structures. optB88-vdW is close kin to rev-vdW-DF2, so their agreement shows little. RPBE has no dispersion, so it binds large fragments too weakly, to the slab and to each other. A star marks what is adsorbed. Energies are electronic, with no zero-point energy unless they say so. PET-MAD ran with D3 dispersion. The slab is Ti24Si48, with its lowest 30 atoms held, in a cell of 1.36 nm² by 25 Å, with a dipole correction. Its k-mesh is 2×2 shifted for structures and 3×3 for energies, which are extrapolated from a Gaussian smearing of 0.2 eV. Each energy had a search for lower electronic states. rev-vdW-DF2's also tested for a magnet, and the other methods have spin only where it found one. In a bond or a structure the slab's atoms are marked (s) and the layer's (l), and z is from the slab's highest atom under the layer alone. Atoms count as bonded within 1.22 times the sum of their covalent radii plus 0.1 Å, and hollows of different stacking aren't told apart. Wavenumbers are with the slab held still, so by the reduced mass the stretch of a bond to one of its atoms is too low, by up to about half where that atom is much the lighter. The layer is held still too, so the stretch of a heavy atom's bond to one of its light atoms can be several times too low. The layer serves as the surface. Its atoms stay near their places in the lowest arrangement found in which all touch the slab, and none of the slab's moves by over about 1.8 Å. Each energy is taken against that layer alone. Whatever the equation names is added to the whole layer. Whether such a layer would form, or last at a process's temperature, isn't tested here. Each reactant and product is at its lowest found, in a cell of its own with the whole layer.", "the_layer_alone_in_rev-vdW-DF2": {"copies_by_their_bonds": {"Si to 1 Si": 9, "Si to 2 Si and 1 Ti": 6, "Si to 4 Si and 2 Ti": 3, "Si to 3 Si and 2 Ti": 2, "Si to 2 Si": 1, "Si to 2 Si and 2 Ti": 1, "Si to 3 Si and 1 Ti": 1, "Si to 1 Si and 1 Ti": 1}, "contacts_of_bonding_length_between_copies": {"Si–Si": 41}, "it_rebuilds_the_face": "It moves atoms of the slab by up to about 1.1 Å."}, "search": "The learned potential PET-MAD began 18 scans and 40 guesses with the bonds half made, and refined the lowest. Another search began from a low pose of SiCl2* that DFT had relaxed. DFT tried only the lowest few paths, and a lower one may exist. Moves between sites are taken to be faster than the step.", "known_errors": ["Against 15 barriers of small molecules on Ru, Rh, Ir and NiAl, derived from measurements (three are those of functionals that match molecular beams, one of them RPBE), the mean absolute error was 0.41 eV (46% of the mean size) in rev-vdW-DF2, 0.50 (55%) in r²SCAN+rVV10, 0.35 (39%) in optB88-vdW and 0.16 (18%) in RPBE. On average rev-vdW-DF2 put the 7 from the gas 0.56 eV (77%) too low, the 5 splittings on the surface 0.29 eV (31%) too low and the 3 recombinations 0.28 eV (22%) too high. In rev-vdW-DF2, 29 differences between them of over 0.2 eV (0.87 on average) were 58% off, and 86% had the right sign. So rev-vdW-DF2 missed our pass mark (0.2 eV and 25%, with differences under 50% off and 85% right in sign). RPBE met it. Trends between faces are barely tested. No measured case had a halogen, a precursor or a large ligand, or was on Mo or a silicide.", "That check is of clean faces. Among spectators only two values were checked, water's binding among O on Ru and CO's barrier to burning among O on Rh (with 0.44 of a layer, against the measured 0.5), and the mean absolute error was 0.18 eV (20% of the mean size) in rev-vdW-DF2, 0.33 (37%) in r²SCAN+rVV10, 0.18 (21%) in optB88-vdW and 0.27 (30%) in RPBE. These are too few for a pass.", "A lower arrangement may exist. A fragment that is no step's reactant has seldom had such a start.", "Of 161 random states and tops on covered faces, a search twice as long from another seed found one lower by over 0.1 eV for 29 (18%), by 1.12 eV at most, and only a higher one for 25. It found one for 1 of the 2 that had none.", "In 14 random cases with no spin in the narrower cells, VASP's r²SCAN+rVV10 gave the saddles' heights over their two ends within 0.008 eV of this program's on average (1.0% of their mean size), and 0.04 eV at worst."], "outcome": "The top is a saddle that was converged on DFT's forces, with a negative curvature along its mode. DFT relaxations from its two sides gave the structures before and after it. Those could stop at 0.05 eV/Å, so either may be a shelf and no true minimum.", "top_above_the_reactants_eV": {"covered": {"rev-vdW-DF2": 0.8, "r²SCAN+rVV10": 0.88, "optB88-vdW": 0.91, "RPBE": 0.96, "range": "0.16 eV, 18% of their mean size (0.11 eV without RPBE)"}, "clean": {"rev-vdW-DF2": 0.49, "r²SCAN+rVV10": 0.62, "optB88-vdW": 0.54}}, "top_above_the_free_molecule_eV": {"covered": {"r²SCAN+rVV10": -2.25, "optB88-vdW": -2.18, "RPBE": -1.32, "signs": "agree"}, "clean": {"rev-vdW-DF2": -1.47, "r²SCAN+rVV10": -1.6, "optB88-vdW": -1.36, "RPBE": -0.51}}, "top_above_the_products_eV": {"covered": {"r²SCAN+rVV10": 0.76, "optB88-vdW": 0.93, "RPBE": 0.79}, "clean": {"rev-vdW-DF2": 0.37, "r²SCAN+rVV10": 0.44, "optB88-vdW": 0.32, "RPBE": 0.53}}, "reaction_energy_eV": {"covered": {"rev-vdW-DF2": 0.05, "r²SCAN+rVV10": 0.12, "optB88-vdW": -0.03, "RPBE": 0.17, "range": "0.20 eV, of values near zero (0.15 eV without RPBE)", "signs": "too near zero to tell"}, "clean": {"rev-vdW-DF2": 0.12, "r²SCAN+rVV10": 0.17, "optB88-vdW": 0.22, "RPBE": 0.22}}, "rise_of_the_top_from_the_clean_face_eV": {"r²SCAN+rVV10": -0.65, "optB88-vdW": -0.82, "RPBE": -0.81, "signs": "agree"}, "rates": {"about": "By transition-state theory, at kT/h over the highest in free energy of the top and the two sides, with no tunnelling, diffusion or count of equivalent paths. Where two fragments meet, a constant is per site, and is to be multiplied by both coverages. The adsorbate's atoms vibrate harmonically on a rigid slab, with imaginary modes and those under 50 cm⁻¹ raised to that, which understates the entropy of what is loosely bound. They leave out the layer's own vibrations and the entropy of its arrangements.", "°C": [200, 300, 400], "forward": {"rev-vdW-DF2_zero_point_change_to_the_top_eV": -0.03, "rev-vdW-DF2_prefactor_over_the_top_at_300_°C_per_s": "5.0e+12", "log10_rate_constant_per_s": {"rev-vdW-DF2": [4.5, 5.9, 7.0], "r²SCAN+rVV10": [3.6, 5.2, 6.4], "optB88-vdW": [3.3, 5.0, 6.1], "RPBE": [2.7, 4.5, 5.7], "range": [1.8, 1.4, 1.3], "range_without_RPBE": [1.2, 0.9, 0.9]}}, "backward": {"rev-vdW-DF2_zero_point_change_to_the_top_eV": -0.02, "rev-vdW-DF2_prefactor_over_the_top_at_300_°C_per_s": "5.3e+12", "log10_rate_constant_per_s": {"rev-vdW-DF2": [5.0, 6.3, 7.3], "r²SCAN+rVV10": [4.8, 6.2, 7.2], "optB88-vdW": [3.0, 4.7, 5.9], "RPBE": [4.5, 6.0, 7.0], "range": [2.0, 1.6, 1.4], "range_without_RPBE": [2.0, 1.6, 1.4]}}, "from_the_gas": {"about": "Of an ideal gas that is trapped at every collision, and then either leaves or takes this step, on 15 sites a nm².", "collisions_per_site_and_s_at_10_Pa": [8100.0, 7400.0, 6800.0], "log10_chance_per_collision": {"rev-vdW-DF2": [0.0, 0.0, 0.0], "r²SCAN+rVV10": [0.0, 0.0, 0.0], "optB88-vdW": [0.0, 0.0, 0.0], "RPBE": [0.0, 0.0, 0.0], "range": [0.0, 0.0, 0.0], "range_without_RPBE": [0.0, 0.0, 0.0]}}}, "in_rev-vdW-DF2": {"apart": {"SiCl2*": "Si to 2 Si", "Cl*": "Cl to 1 Si", "SiCl*": "Si to 3 Si"}, "along_the_path": {"before": {"eV_against_the_top_on_the_structures_mesh": -0.8, "parting_Cl1–Si2_Å": 2.09, "bonded": "Si to 2 Si"}, "top": {"eV_against_the_top_on_the_structures_mesh": 0.0, "parting_Cl1–Si2_Å": 3.04, "bonded": "Cl to 1 Si; Si to 2 Si"}, "after": {"eV_against_the_top_on_the_structures_mesh": -0.37, "parting_Cl1–Si2_Å": 4.69, "bonded": "Cl to 1 Si; Si to 4 Si"}}, "at_the_top": {"bonds_to_the_slab_Å": {"Cl1–Si(l)": [2.22], "Si2–Si(l)": [2.36, 2.37]}, "own_bonds_Å": {"Si2–Cl3": 2.08}, "bader_charges_e": {"Cl1": -0.7, "Si2": 0.67, "Cl3": -0.72}, "work_function_eV": {"the_layer_alone": 4.55, "with_it": 4.74}, "wavenumbers_cm-1": "41i 65 74 89 95 140 231 342 499", "structure_Å": "Cl1 0.00 0.00 3.57; Si2 0.67 -2.93 3.10; Cl3 0.33 -3.74 4.99; Si(l) 0.92 0.89 1.76; Si(l) 2.88 -2.88 2.26; Si(l) -1.28 -2.77 1.77"}}, "doubts": ["Some of these results are doubtful; see the notes after them."], "notes_on_the_results": {"doubts": ["SiCl2* moves distant atoms of the slab or the layer by up to 1.52 Å, so its energy may include a change of the face itself.", "Cl* moves an atom of the slab or the layer by 1.14 Å, so it doesn't simply lie on the face as that was cut.", "SiCl* moves distant atoms of the slab or the layer by up to 0.63 Å, so its energy may include a change of the face itself.", "In rev-vdW-DF2 1 of 5 starts of SiCl* didn't stay as they were. The lowest of those moved an atom of the surface by 1.9 Å, 0.14 eV below the given state, which may be short-lived.", "In rev-vdW-DF2 1 of 6 starts of SiCl* on the clean face didn't stay as they were. The lowest of those moved an atom of the surface by 2.0 Å, 0.03 eV above the given state.", "The top moves distant atoms of the slab or the layer by up to 1.48 Å, so its energy may include a change of the face itself.", "The clean face's top moves an atom of the slab by 1.11 Å, so it doesn't simply lie on the face as that was cut."]}, "run_times": ["a search for a fragment's layers with the learned potential PET-MAD (102 atoms): 2,171 s on 16 vCPUs (AMD EPYC).", "anneals by molecular dynamics, and relaxations with a learned potential, and not DFT (96 atoms): 147 s on one shared H100.", "relaxations with a learned potential, and not DFT (96 atoms): 1 s on one shared H100.", "rev-vdW-DF2 relaxation of a slab in our DFT code, 5 runs (96 atoms): 87 to 188 s each on 16 vCPUs (AMD EPYC).", "rev-vdW-DF2 single point on a slab in our DFT code, with a search for lower electronic states, 6 runs (96 to 99 atoms): 23 to 703 s each on 16 vCPUs (AMD EPYC, Intel Xeon).", "a search for a fragment's poses with the learned potential PET-MAD (99 atoms): 495 s on 16 vCPUs (Intel Xeon).", "a search for a step's saddles with the learned potential PET-MAD, 2 runs (99 atoms): 876 to 1,134 s each on 16 vCPUs (Intel Xeon).", "rev-vdW-DF2 search for a saddle and its ends in our DFT code, with the learned potential PET-MAD choosing the steps, 2 runs (99 atoms): 1,905 to 1,960 s each on 16 vCPUs (Intel Xeon).", "r²SCAN+rVV10 single point on a slab in our DFT code, with a search for lower electronic states, 3 runs (96 to 99 atoms): 120 to 403 s each on 16 vCPUs (AMD EPYC, Intel Xeon).", "optB88-vdW single point on a slab in our DFT code, with a search for lower electronic states, 3 runs (96 to 99 atoms): 63 to 77 s each on 16 vCPUs (AMD EPYC, Intel Xeon).", "RPBE single point on a slab in our DFT code, with a search for lower electronic states, 3 runs (96 to 99 atoms): 35 to 36 s each on 16 vCPUs (AMD EPYC).", "rev-vdW-DF2 force constants of an adsorbate by finite differences in our DFT code (99 atoms): 406 s on 16 vCPUs (Intel Xeon)."]}